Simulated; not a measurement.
{"formula": "Sc3NiC4", "space_group": "Immm", "property": "phonon spectrum", "method": {"name": "harmonic phonons by finite displacements in r²SCAN", "program": "The DFT code for the forces and phonopy 4.13 for the interpolation, with our own scripts for the force constants and sums", "known_error": "In our tests on crystals that r²SCAN makes metals without moments, the entropy at 298 K was typically 2% from the measured one and at worst 13% too low (13 crystals), the highest optical frequency at Γ, without any longitudinal shift, typically 4% and at worst 14% (14), and the zone's boundary wasn't tested."}, "notes": ["The force constants are from frozen waves at 12 distinct wavevectors, on a superlattice that is at least 11 Å across.", "The electrons are smeared by 0.15 eV, which weakens any anomaly that comes from the Fermi surface.", "The sums over the modes are given whether or not the crystal survives to each temperature, and leave out anharmonicity, thermal expansion and the electrons' part.", "The k-points can move a metal's low modes far: in our tests a denser mesh raised one by half in one metal, and made a large imaginary one real in another.", "An instability that the Fermi surface causes between the calculated wavevectors could be missed, as could a weak one to a uniform strain.", "The Debye temperature is that of a Debye spectrum with the same mean frequency, and can lie far from the usual one, which rests on the sound waves.", "The dispersion's lines are in the reciprocal axes of the conventional cell, and run from Γ up to the wave that doubles the primitive cell. A point with * is interpolated, which is least sure for the lowest branches, and can make a real mode imaginary.", "Wavevectors q are in the reciprocal axes of the conventional cell."], "values": {"has_imaginary_modes": false, "highest_frequency_cm-1": 1039, "optical_frequencies_at_gamma_cm-1": [200, 225, 228, 235, 242, 272, 300, 301, 302, 310, 378, 409, 426, 443, 452, 506, 551, 626, 674, 1004, 1039], "frequencies_at_zone_boundary_cm-1": {"q = (0, 0, 1)": [125, 130, 158, 162, 192, 226, 228, 252, 262, 297, 318, 319, 323, 378, 395, 408, 423, 424, 509, 553, 609, 685, 1004, 1035], "q = (0, 1/2, 1/2)": [162, 186, 196, 206, 212, 230, 239, 253, 272, 286, 308, 321, 333, 353, 426, 458, 483, 492, 506, 508, 644, 684, 973, 983], "q = (1/2, 1/2, 0)": [179, 202, 205, 219, 227, 247, 258, 267, 294, 312, 318, 326, 407, 456, 456, 465, 475, 482, 511, 526, 644, 655, 974, 976], "q = (1/2, 0, 1/2)": [182, 211, 215, 236, 253, 256, 262, 278, 278, 311, 315, 322, 386, 400, 421, 461, 464, 481, 498, 543, 631, 656, 979, 986]}, "dispersion_cm-1": {"(ζ, 0, 0)": {"ζ = 0": [0, 0, 0, 200, 225, 228, 235, 242, 272, 300, 301, 302, 310, 378, 409, 426, 443, 452, 506, 551, 626, 674, 1004, 1039], "ζ = 1/4*": [119, 132, 167, 232, 236, 245, 257, 279, 284, 300, 304, 311, 315, 398, 428, 429, 437, 468, 503, 547, 631, 666, 989, 1014], "ζ = 1/2": [187, 210, 211, 233, 256, 258, 264, 275, 276, 312, 317, 322, 384, 401, 421, 460, 467, 482, 496, 543, 631, 656, 978, 986], "ζ = 3/4*": [157, 173, 178, 210, 237, 243, 258, 267, 283, 296, 299, 326, 352, 402, 419, 426, 430, 445, 503, 542, 620, 673, 989, 1010], "ζ = 1": [125, 130, 158, 162, 192, 226, 228, 252, 262, 297, 318, 319, 323, 378, 395, 408, 423, 424, 509, 553, 609, 685, 1004, 1035]}, "(0, ζ, 0)": {"ζ = 0": [0, 0, 0, 200, 225, 228, 235, 242, 272, 300, 301, 302, 310, 378, 409, 426, 443, 452, 506, 551, 626, 674, 1004, 1039], "ζ = 1/4*": [103, 108, 164, 188, 228, 229, 241, 261, 278, 286, 290, 324, 329, 390, 408, 442, 450, 468, 499, 528, 639, 678, 985, 1017], "ζ = 1/2": [162, 183, 193, 218, 218, 219, 241, 253, 273, 282, 306, 326, 341, 342, 429, 456, 483, 492, 504, 510, 644, 684, 973, 984], "ζ = 3/4*": [154, 156, 164, 181, 225, 240, 247, 248, 248, 296, 301, 322, 333, 360, 414, 439, 448, 457, 495, 531, 630, 684, 992, 1010], "ζ = 1": [125, 130, 158, 162, 192, 226, 228, 252, 262, 297, 318, 319, 323, 378, 395, 408, 423, 424, 509, 553, 609, 685, 1004, 1035]}, "(0, 0, ζ)": {"ζ = 0": [0, 0, 0, 200, 225, 228, 235, 242, 272, 300, 301, 302, 310, 378, 409, 426, 443, 452, 506, 551, 626, 674, 1004, 1039], "ζ = 1/4*": [36, 38, 62, 202, 218, 219, 246, 246, 271, 290, 301, 309, 312, 380, 410, 424, 442, 445, 507, 551, 623, 676, 1003, 1039], "ζ = 1/2": [72, 75, 120, 199, 202, 207, 250, 268, 271, 275, 300, 315, 317, 384, 413, 420, 425, 437, 508, 552, 617, 680, 1003, 1038], "ζ = 3/4*": [105, 109, 169, 176, 180, 212, 252, 254, 264, 298, 301, 318, 322, 390, 397, 413, 417, 431, 509, 553, 611, 684, 1003, 1036], "ζ = 1": [125, 130, 158, 162, 192, 226, 228, 252, 262, 297, 318, 319, 323, 378, 395, 408, 423, 424, 509, 553, 609, 685, 1004, 1035]}}, "density_of_states": {"bin_width_cm-1": 100, "percent_of_modes": [1, 9, 31, 15, 22, 6, 8, 0, 0, 7, 2]}, "mean_frequency_cm-1": 409, "mean_frequency_by_element_cm-1": {"Sc": 270, "Ni": 234, "C": 556}, "debye_temperature_of_the_mean_frequency_K": 784, "widest_gap_cm-1": 286, "branch_groups": [{"branches": 20, "range_cm-1": [0, 553], "kinetic_energy_percent": {"Sc": 45, "C": 40, "Ni": 15}}, {"branches": 1, "range_cm-1": [609, 647], "kinetic_energy_percent": {"C": 98}}, {"branches": 1, "range_cm-1": [655, 685], "kinetic_energy_percent": {"C": 98}}, {"branches": 2, "range_cm-1": [971, 1039], "kinetic_energy_percent": {"C": 99}}], "zero_point_energy_meV_per_atom": 76.0, "vibrational_free_energy_meV_per_atom": {"50 K": 76, "100 K": 75, "200 K": 70, "298 K": 57, "600 K": -16, "1000 K": -167}, "vibrational_entropy_J_per_K_mol_atoms": {"50 K": 0.3, "100 K": 2.3, "200 K": 9.0, "298 K": 15.5, "600 K": 30.0, "1000 K": 41.9}, "isochoric_heat_capacity_J_per_K_mol_atoms": {"50 K": 1.0, "100 K": 5.7, "200 K": 13.9, "298 K": 18.1, "600 K": 22.7, "1000 K": 24.1}, "isochoric_specific_heat_at_298_K_J_per_g_K": 0.601, "mean_on_site_force_constant_N_per_m": {"Sc": 211, "Ni": 209, "C": 253}, "rms_displacement_along_one_axis_at_298_K_Å": {"Sc": 0.058, "Ni": 0.057, "C": 0.067}, "rms_displacement_along_one_axis_at_0_K_Å": {"Sc": 0.039, "Ni": 0.037, "C": 0.055}, "rms_displacement_by_axis_at_298_K_Å": {"Sc": {"a": 0.058, "b": 0.055, "c": 0.059}, "Ni": {"a": 0.063, "b": 0.054, "c": 0.055}, "C": {"a": 0.076, "b": 0.06, "c": 0.064}}}, "structure": {"cell": {"a": 3.446, "b": 4.353, "c": 11.843}, "sites": [["Sc", "2a", 0, 0, 0], ["Sc", "4j", 0.5, 0, 0.3126], ["Ni", "2c", 0.5, 0.5, 0], ["C", "8l", 0, 0.3329, 0.3759]], "relaxed_in": "r²SCAN", "starting_structure": "a calculated one from the Materials Project"}, "ground_state": {"method": "r²SCAN", "program": "dft", "energy_above_hull_meV_per_atom": 0, "magnetic_order": "none"}, "notes_on_the_results": {"notes": ["The zone's boundary is listed only where a wave doubles the cell. The softest mode there has 42% of its kinetic energy on Ni, 40% on Sc and 18% on C, and moves the atoms mostly along a."]}, "run_times": {"this_property": ["r²SCAN single point, 39 runs: from 60 s (8 atoms, 1,536 k-points) to 8.1 min (16 atoms, 768 k-points) on 4 vCPUs, summing to 2.2 h.", "r²SCAN single point, 30 runs (32 atoms, 384 k-points): 92 s to 4.5 min each on 16 vCPUs, summing to 74 min.", "r²SCAN single point, 11 runs (32 atoms, 384 k-points): 6 to 7 s each on one H100 GPU, summing to 74 s.", "phonopy, phonon spectrum and thermal properties from given force constants (8 atoms): 2 s on 4 vCPUs (AMD EPYC).", "phonopy, phonon density of states from given force constants (8 atoms): 2 s on 4 vCPUs (Intel Xeon).", "phonopy, phonon dispersion from given force constants (8 atoms): 1 s on 4 vCPUs (AMD EPYC).", "Together these used 28 vCPU-hours and 74 s of an H100."]}}